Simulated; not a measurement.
{"formula": "Y2CoNi3P4", "space_group": "P-4m2", "property": "Bader charges", "method": {"name": "r²SCAN, with Bader's analysis of the density", "program": "our DFT code", "known_error": "In our tests on over 100 crystals, our DFT code's and VASP's mean charges of an element differed by 0.01 e in the median, and by about 0.3 e at most, in perchlorates, where our DFT code's match a calculation with all the electrons."}, "notes": ["Sites are numbered by element in the order of the structure's list, and are given only where an element's atoms differ by 0.05 e or more.", "A Bader charge is not an oxidation state: in a salt it's usually smaller, and in an alloy it also counts how the atoms share the space.", "Our own script averages the atoms' charges, and gives any maximum of the density on a bond between two like atoms of a non-metal or metalloid to those atoms.", "Electrons between the atoms, as in an electride, count as an atom's unless the density has a maximum there.", "The remaining notes are on the crystal's structure and ground state.", "r²SCAN puts the magnetic metals Cr, Fe and Co too low in energy beside many of their compounds, so one that has been made can seem unstable, most of all where that element is among its competing phases.", "r²SCAN can give a metal moments that are too large, or that the real one lacks, and can choose the wrong order."], "caution": "The crystal's structure or ground state is in some doubt; see the notes after the results.", "values": {"mean_charges_e": {"Y": 1.76, "Co": 0.05, "Ni": -0.15, "P": -0.78}, "charges_of_unlike_sites_e": {"Ni1": -0.08, "Ni2": -0.19, "P1": -0.56, "P2": -0.55, "P3": -1.0}, "mean_basin_volumes_Å3": {"Y": 13.9, "Co": 12.1, "Ni": 11.9, "P": 16.5}}, "structure": {"cell": {"a": 3.941, "c": 9.112}, "sites": [["Y", "2g", 0, 0.5, 0.252], ["Co", "1a", 0, 0, 0], ["Ni", "1b", 0.5, 0.5, 0], ["Ni", "2g", 0, 0.5, 0.6168], ["P", "1c", 0.5, 0.5, 0.5], ["P", "1d", 0, 0, 0.5], ["P", "2g", 0, 0.5, 0.8668]], "relaxed_in": "r²SCAN", "starting_structure": "a calculated one from the Alexandria database"}, "ground_state": {"method": "r²SCAN", "program": "our DFT code", "energy_above_hull_meV_per_atom": 40, "magnetic_order": "ferromagnetic", "kind_of_order_is_decided_in_this_method": false}, "notes_on_the_results": {"notes": ["The remaining notes are on the crystal's structure and ground state.", "The magnetic order is undecided, since the lowest states are too close to rank with confidence."]}, "run_times": {"this_property": ["Our DFT code, r²SCAN single point with Bader charges (10 atoms, 648 k-points, spin-polarised): 42 s on 16 vCPUs (AMD EPYC)."]}}